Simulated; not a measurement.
{"formula": "Hf2FePd", "space_group": "P4/mmm", "property": "electric field gradients and quadrupole couplings", "method": {"name": "r²SCAN", "program": "our DFT code", "known_error": "In our tests on 74 crystals, none a known magnet or with a U, 83 quadrupole couplings lay typically 10% from the measured ones, but small ones can be far off, and in four salts with nearly degenerate d orbitals Fe's Mössbauer splittings were mostly 1.6 to 3 times too large."}, "notes": ["The gradients are for atoms at rest. Vzz is the tensor's principal value of largest size. A coupling is the size of eQVzz/h, for the isotope's tabulated quadrupole moment Q (Stone, IAEA, INDC(NDS)-0833, 2021).", "Spin–orbit coupling is left out, which can move the gradients at and beside Hf. In our tests it moved some heavy elements' by next to nothing, and Bi's in Bi₂Se₃ by over half.", "The gradient at Pd is what is left of large parts that cancel. In our repeats of gradients over 0.3 × 10²¹ V/m² that passed our other checks, our DFT code's and VASP's sizes differed by over a quarter at 3 of 36 sites of Pd and 12 of 55 of Pt.", "The gradients are those of the magnetic state, whose order, uneven filling of the orbitals or slight distortion can give a site a gradient or an asymmetry that the structure's symmetry forbids. Where it makes a site's atoms differ, the largest is given. An NQR line leaves out the hyperfine field of that order, which would split it.", "The remaining notes are on the crystal's structure and ground state.", "r²SCAN puts the magnetic metals Cr, Fe and Co too low in energy beside many of their compounds, so one that has been made can seem unstable, most of all where that element is among its competing phases.", "r²SCAN can give a metal moments that are too large, or that the real one lacks, and can choose the wrong order."], "caution": "Some of these results are doubtful; see the notes after them.", "values": {"sites": {"Hf": {"Vzz_1e21_V_per_m2": 1.3, "asymmetry": 0.0, "Vzz_axis": "along c", "isotope": "177Hf", "quadrupole_coupling_size_MHz": 106, "highest_NQR_line_MHz": 22.8}, "Fe": {"Vzz_1e21_V_per_m2": 1.86, "asymmetry": 0.0}, "Pd": {"Vzz_1e21_V_per_m2": -6.23, "asymmetry": 0.0, "isotope": "105Pd", "quadrupole_coupling_size_MHz": 99.4, "highest_NQR_line_MHz": 29.8}}}, "structure": {"cell": {"a": 3.209, "c": 6.596}, "sites": [["Hf", "2g", 0, 0, 0.2332], ["Fe", "1c", 0.5, 0.5, 0], ["Pd", "1d", 0.5, 0.5, 0.5]], "relaxed_in": "r²SCAN", "starting_structure": "a calculated one from the Alexandria database"}, "ground_state": {"method": "r²SCAN", "program": "our DFT code", "energy_above_hull_meV_per_atom": 44, "magnetic_order": "antiferromagnetic"}, "notes_on_the_results": {"notes": ["At Hf, a coarser mesh of k-points changes the gradient by 10%.", "At Fe and Pd, a coarser mesh of k-points may change the gradient by up to a quarter, or by 0.04 × 10²¹ V/m² where it is small."]}, "run_times": {"this_property": ["Our DFT code, r²SCAN single point with electric field gradients, 2 runs (8 atoms, spin-polarised): 34 s (1,350 k-points) and 48 s (2,888 k-points) on 16 vCPUs (AMD EPYC)."]}}